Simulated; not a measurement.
{"step": "Ta((CH3)3CN)(N(CH3)2)3* → Ta(CH3C(CH2)(CH3)N)(N(CH3)2)3* + H*", "face": "Al₃Ta(110)", "about": "Part of a network of reactions for the thermal atomic layer deposition of Al3Ta on itself. The slab was cut from the crystal at rev-vdW-DF2's lattice (a = 3.846, c = 8.550 Å), and is 8.1 Å thick, with its lowest 57% of atoms held and Al outermost. In rev-vdW-DF2 it had the lowest surface energy of 23 endings of 9 low-index faces that aren't polar, each in its smallest cell, at chemical potentials midway between those of the film's equilibria with its two neighbouring solids. In rev-vdW-DF2's tests of this slab with Cl, CO and an adatom, a finer k-mesh than the energies' moved an energy of adsorption by up to 0.01 eV (0.7%), a wider cell (where the site was the same) by 0.01 eV (0.6%), and more held layers by 0.04 eV (2.3%), where the percentages are of those energies' mean size.", "method": "Plane-wave PAW DFT in our DFT code. rev-vdW-DF2 made the structures and vibrations, from starts that learned potentials proposed, and r²SCAN+rVV10, optB88-vdW and RPBE are single points on those structures. optB88-vdW is close kin to rev-vdW-DF2, so their agreement shows little, and RPBE has no dispersion, so it binds large fragments too weakly. A star marks what is adsorbed. Each fragment is alone in its cell on a clean face, where a film that grows is crowded and rough. Energies are electronic, with no zero-point energy unless they say so. The slab is Al88Ta24, with its lowest 64 atoms held, in a cell of 1.86 nm² by 27.5 Å, with a dipole correction. Its k-mesh is 2×2 shifted for structures and 3×3 shifted for energies, which are extrapolated from a Gaussian smearing of 0.2 eV. Each energy had a search for lower electronic states. rev-vdW-DF2's also tested for a magnet, and the other methods have spin only where it found one. Wavenumbers are with the slab held still, so by the reduced mass the stretch of a bond to one of its atoms is too low, by up to about half where that atom is much the lighter. Reactants and products are each at their lowest found, and apart, from runs that aren't among those timed here. For a metal complex that any cycle doses, a whole silane, H2, O2, O3 and N2O, that is only among the forms in which it lands from the gas. Free molecules and solids were relaxed in rev-vdW-DF2 too, in cells and meshes of their own, and each method has one cutoff for them and the slab. Atoms count as bonded within 1.22 times the sum of their covalent radii plus 0.1 Å, and hollows of different stacking aren't told apart.", "search": "The learned potential PET-MAD began 18 scans and 40 guesses with the bonds half made, and refined the lowest, which it also tried at 24 other places. Another learned potential climbed from 32 copies of the lowest tops. DFT tried 2 of the lowest paths, and a lower one may exist. Moves between sites and conformers are taken to be faster than the step. One calculator jumped between all these structures, which is the likely cause of any warning on its trajectory's energy.", "known_errors": ["Against 15 barriers of small molecules on Ru, Rh, Ir and NiAl, derived from measurements (three are those of functionals that match molecular beams, one of them RPBE), the mean absolute error was 0.41 eV (46% of the mean size) in rev-vdW-DF2, 0.50 (55%) in r²SCAN+rVV10, 0.35 (39%) in optB88-vdW and 0.16 (18%) in RPBE. On average rev-vdW-DF2 put the 7 from the gas 0.56 eV (77%) too low, the 5 splittings on the surface 0.29 eV (31%) too low and the 3 recombinations 0.28 eV (22%) too high. In rev-vdW-DF2, 29 differences between them of over 0.2 eV (0.87 on average) were 58% off, and 86% had the right sign. So rev-vdW-DF2 missed our pass mark (0.2 eV and 25%, with differences under 50% off and 85% right in sign). RPBE met it. Trends between faces are barely tested. No measured case had a halogen, a precursor or a large ligand, or was on Mo or a silicide.", "In all 26 whole reactions that were checked against tabulated enthalpies (of metal halides, carbonyls and RuO₄), all four methods put the way from the gaseous precursor to the film too far uphill, by a mean 1.6 to 1.9 eV a molecule (47% to 57% of the mean size). Their spread doesn't show this error, and how it's shared among the steps is unknown.", "A random 162 steps were searched again on PET-MAD alone, about three times as hard and from another seed. In rev-vdW-DF2 its top was over 0.1 eV lower (about 14% of a typical barrier) in 24, and that much higher in 11. Only 10 of the lower ones were converged saddles that lead to the products, and those were at most 0.5 eV lower.", "As a test of the program alone, VASP made r²SCAN+rVV10 single points on the same structures for 1099 steps of smaller fragments without spin. Its barriers differed from our DFT code's by a mean 0.004 eV (0.6% of their mean size), and by at most 0.03."], "outcome": "The top is a saddle that was converged on DFT's forces, with a negative curvature along its mode. DFT relaxations from its two sides gave the structures before and after it. Those could stop at 0.05 eV/Å, so either may be a shelf and no true minimum.", "top_above_the_reactants_eV": {"rev-vdW-DF2": 1.38, "r²SCAN+rVV10": 1.39, "optB88-vdW": 1.45, "RPBE": 1.5, "range": "0.12 eV, 8% of their mean size (0.07 eV without RPBE)"}, "top_above_the_free_molecule_eV": {"rev-vdW-DF2": -1.2, "r²SCAN+rVV10": -1.41, "optB88-vdW": -1.24, "RPBE": 1.82, "range": "3.23 eV, 228% of their mean size (0.21 eV without RPBE)", "signs": "differ, but only by RPBE's"}, "reaction_energy_eV": {"rev-vdW-DF2": 0.17, "r²SCAN+rVV10": 0.21, "optB88-vdW": 0.14, "RPBE": 0.24, "range": "0.10 eV, 53% of their mean size (0.07 eV without RPBE)", "signs": "agree"}, "rates": {"about": "By transition-state theory, at kT/h over the highest in free energy of the top and the two sides, with no tunnelling, diffusion or count of equivalent paths. Where two fragments meet, a constant is per site, and is to be multiplied by both coverages. The adsorbate's atoms vibrate harmonically on a rigid slab, with imaginary modes and those under 50 cm⁻¹ raised to that, which understates the entropy of what is loosely bound.", "°C": [200, 300, 400], "forward": {"rev-vdW-DF2_zero_point_change_to_the_top_eV": -0.19, "rev-vdW-DF2_prefactor_over_the_top_at_300_°C_per_s": "4.8e+12", "log10_rate_constant_per_s": {"rev-vdW-DF2": [0.0, 2.2, 3.8], "r²SCAN+rVV10": [-0.2, 2.1, 3.7], "optB88-vdW": [-0.8, 1.6, 3.3], "RPBE": [-1.3, 1.2, 2.9], "range": [1.3, 1.0, 0.9], "range_without_RPBE": [0.8, 0.6, 0.5]}}, "backward": {"rev-vdW-DF2_zero_point_change_to_the_top_eV": -0.02, "rev-vdW-DF2_prefactor_over_the_top_at_300_°C_per_s": "1.6e+13", "log10_rate_constant_per_s": {"rev-vdW-DF2": [0.4, 2.7, 4.3], "r²SCAN+rVV10": [0.7, 3.0, 4.5], "optB88-vdW": [-0.7, 1.8, 3.5], "RPBE": [-0.1, 2.2, 3.9], "range": [1.4, 1.2, 1.0], "range_without_RPBE": [1.4, 1.2, 1.0]}}, "from_the_gas": {"about": "Of an ideal gas that is trapped at every collision, and then either leaves or takes this step, on 15 sites a nm².", "collisions_per_site_and_s_at_10_Pa": [4100.0, 3700.0, 3500.0], "log10_chance_per_collision": {"rev-vdW-DF2": [0.0, 0.0, -0.7], "r²SCAN+rVV10": [0.0, 0.0, 0.0], "optB88-vdW": [0.0, 0.0, -0.5], "RPBE": [-28.9, -25.6, -23.2], "range": [28.9, 25.6, 23.2], "range_without_RPBE": [0.0, 0.0, 0.7]}}}, "in_rev-vdW-DF2": {"apart": {"Ta((CH3)3CN)(N(CH3)2)3*": "Ta to 4 Al and 1 Ta; N to 1 Al (×3)", "Ta(CH3C(CH2)(CH3)N)(N(CH3)2)3*": "Ta to 4 Al and 1 Ta; C to 1 Al; N to 1 Al (×3)", "H*": "H to 2 Al"}, "along_the_path": {"before": {"eV_against_the_top_on_the_structures_mesh": -1.38, "parting_C7–H8_Å": 1.1, "bonded": "Ta to 4 Al and 1 Ta; N to 1 Al (×3)"}, "top": {"eV_against_the_top_on_the_structures_mesh": 0.0, "parting_C7–H8_Å": 1.56, "bonded": "Ta to 4 Al and 1 Ta; C to 1 Al; H to 1 Al; N to 1 Al (×3)"}, "after": {"eV_against_the_top_on_the_structures_mesh": -1.38, "parting_C7–H8_Å": 2.63, "bonded": "Ta to 4 Al and 1 Ta; C to 1 Al; H to 2 Al and 1 Ta; N to 1 Al (×3)"}}, "at_the_top": {"bonds_to_the_slab_Å": {"Ta1–Al(s)": [2.86, 3.03, 3.12, 3.37], "Ta1–Ta(s)": [2.98], "C7–Al(s)": [2.22], "H8–Al(s)": [1.72], "N15–Al(s)": [2.02], "N29–Al(s)": [1.99], "N38–Al(s)": [1.97]}, "own_bonds_Å": {"C2–C6": 1.54, "C6–C7": 1.54, "C6–C11": 1.54, "Ta1–N15": 1.92, "C6–N15": 1.49, "Ta1–N20": 2.04, "C16–N20": 1.45, "N20–C21": 1.45, "Ta1–N29": 2.33, "C25–N29": 1.47, "N29–C30": 1.48, "Ta1–N38": 2.29, "C34–N38": 1.47, "N38–C39": 1.47}, "bader_charge_e": -2.18, "bader_charges_e": {"Ta1": 1.8, "C2": 0.01, "C6": 0.36, "C7": -0.41, "C11": 0.02, "N15": -1.44, "C16": 0.32, "N20": -1.13, "C21": 0.34, "C25": 0.3, "N29": -1.34, "C30": 0.3, "C34": 0.31, "N38": -1.35, "C39": 0.3}, "work_function_eV": {"clean": 4.01, "with_it": 3.29}, "d_band_centre_of_the_bonded_atoms_when_clean_eV": 0.47, "largest_move_of_a_slab_atom_Å": 0.17, "wavenumbers_cm-1": "1396i 48 60 64 75 84 109 118 128 135 148 165 177 181 201 215 228 234 237 240 246 249 260 263 272 281 284 295 309 317 338 357 365 381 397 430 440 457 476 490 493 506 510 545 579 778 832 891 896 906 910 923 966 977 1018 1019 1023 1036 1039 1055 1063 1066 1098 1107 1111 1122 1123 1132 1138 1167 1193 1197 1202 1227 1335 1355 1371 1374 1377 1386 1401 1404 1406 1411 1412 1414 1417 1424 1428 1431 1433 1436 1442 1445 1447 1451 1456 1463 1464 1593 2814 2821 2841 2848 2869 2878 2885 2889 2906 2909 2928 2932 2935 2941 2942 2947 2991 2992 2999 3000 3003 3006 3029 3038 3052 3060", "structure_Å": "Ta1 0.00 0.00 1.82; C2 -3.70 -1.70 3.09; H3 -3.83 -2.23 2.13; H4 -3.07 -2.30 3.75; H5 -4.69 -1.62 3.55; C6 -3.12 -0.28 2.89; C7 -4.19 0.57 2.18; H8 -4.17 -0.36 0.94; H9 -5.20 0.40 2.59; H10 -3.94 1.64 2.31; C11 -2.87 0.28 4.30; H12 -2.21 -0.40 4.88; H13 -2.42 1.28 4.27; H14 -3.82 0.35 4.84; N15 -1.88 -0.27 2.06; C16 0.80 0.05 4.59; H17 -0.30 0.04 4.51; H18 1.09 -0.86 5.16; H19 1.08 0.92 5.21; N20 1.42 0.09 3.28; C21 2.86 0.15 3.40; H22 3.35 0.16 2.42; H23 3.26 -0.72 3.97; H24 3.18 1.07 3.94; C25 -1.17 2.94 2.60; H26 -1.16 4.04 2.43; H27 -2.07 2.53 2.12; H28 -1.25 2.80 3.69; N29 0.05 2.31 2.08; C30 1.18 2.92 2.82; H31 1.16 4.02 2.69; H32 1.13 2.69 3.89; H33 2.14 2.56 2.43; C34 -0.72 -3.07 2.76; H35 -0.44 -4.14 2.72; H36 -1.70 -2.97 2.29; H37 -0.79 -2.77 3.82; N38 0.28 -2.26 2.04; C39 1.60 -2.65 2.55; H40 1.76 -3.75 2.42; H41 2.41 -2.12 2.03; H42 1.68 -2.45 3.63; Ta(s) 0.24 0.07 -1.15; Al(s) 0.41 2.60 0.15; Al(s) 0.06 -2.49 0.10; Al(s) 2.65 0.91 -0.05; Al(s) -2.18 -0.73 0.11; Al(s) -4.38 1.08 0.03"}}, "notes": ["Whatever has over nine atoms other than H is in a wider cell than the rest. Each energy is taken against its own cell's clean slab.", "In RPBE the reactant lies above the free molecule at this structure, so that method's rates here mean little."], "run_times": ["a search for a fragment's poses with the learned potential PET-MAD (154 atoms): 2,231 s on 16 vCPUs (AMD EPYC).", "a search for a step's saddles with the learned potential PET-MAD (154 atoms): 1,663 s on 16 vCPUs (Intel Xeon).", "rev-vdW-DF2 search for a saddle and its ends in our DFT code, with the learned potential PET-MAD choosing the steps (154 atoms): 1,221 s on 16 vCPUs (AMD EPYC).", "rev-vdW-DF2 relaxation of a slab in our DFT code (112 atoms): 74 s on 16 vCPUs (AMD EPYC).", "rev-vdW-DF2 single point on a slab in our DFT code, with a search for lower electronic states, 2 runs (112 atoms): 42 to 577 s each on 16 vCPUs (AMD EPYC).", "r²SCAN+rVV10 single point on a slab in our DFT code, with a search for lower electronic states, 2 runs (112 to 154 atoms): 257 to 261 s each on 16 vCPUs (AMD EPYC).", "optB88-vdW single point on a slab in our DFT code, with a search for lower electronic states, 2 runs (112 to 154 atoms): 103 to 256 s each on 16 vCPUs (AMD EPYC, Intel Xeon).", "RPBE single point on a slab in our DFT code, with a search for lower electronic states, 2 runs (112 to 154 atoms): 89 to 156 s each on 16 vCPUs (Intel Xeon).", "searches for saddles and their ends with a learned potential, and not DFT (154 atoms): 33 s on one shared H100.", "a run of our DFT code that needed more memory (154 atoms): 360 s on 16 vCPUs (Intel Xeon).", "rev-vdW-DF2 single point on a slab in our DFT code, with a search for lower electronic states (154 atoms): 383 s on 32 vCPUs (Intel Xeon).", "rev-vdW-DF2 force constants of an adsorbate by finite differences in our DFT code, 7 runs (154 atoms): 1,038 to 1,843 s each on 16 vCPUs (AMD EPYC, Intel Xeon)."]}